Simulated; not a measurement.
{"formula": "Sc2Pt3Cu4", "space_group": "C2/m", "property": "orbital make-up of the electronic states", "method": {"name": "r²SCAN, with Löwdin's projections of the states", "program": "our DFT code", "known_error": "In our tests on 61 crystals, our DFT code and VASP agreed within 0.05 eV on a centre and 1 point on a share nine times in ten, but another choice of orbitals often changes a share by 10 to 60% of itself, and typically moves a centre by 0.1 eV, or by 0.3 for an early metal's d and 0.7 for a metal's p."}, "notes": ["Our DFT code projects the states on free atoms' orbitals, made orthogonal by Löwdin's method, and our own script averages over energy, so counts and shares are approximate.", "A shell's centre is the mean energy of the middle 80% of its filled states, over all its element's atoms, and its marks are the means around their 10% and 90% points. Its count includes its share of the bonds, so a formally empty shell has one too.", "Energies are from the Fermi level, and states are counted down to −12 eV, or −17 for Sc 3d. A shell may have gaps between its marks, so its centre is a mean and needn't be a level. Weight in a distant band can pull a mark far out, and the centre too.", "Densities of states are of both spins, and are converged to about 5%, except beside narrow peaks and in dips. Those at the Fermi level are averaged over about 0.1 eV, so beside a steep edge they take in its tail.", "The d shell of Sc is wide enough to take in part of the neighbours' states, so its weight in the filled states and at the Fermi level can be too high.", "These states are calculated without spin–orbit coupling, which would split Pt 5d."], "caution": "Some of these results are doubtful; see the notes after them.", "structure": {"cell": {"a": 8.798, "b": 3.855, "c": 8.215, "beta": 109.85}, "sites": [["Sc", "4i", 0.3329, 0, 0.7741], ["Pt", "2a", 0, 0, 0], ["Pt", "4i", 0.3372, 0, 0.4358], ["Cu", "4i", 0.0025, 0, 0.6655], ["Cu", "4i", 0.3322, 0, 0.1051]], "relaxed_in": "r²SCAN", "starting_structure": "a calculated one from the Alexandria database"}, "values": {"filled_shells": {"Sc 3d": {"electrons_per_atom": 1.9, "centre_eV": -2.94, "lower_mark_eV": -5.4, "upper_mark_eV": -0.4}, "Pt 5d": {"electrons_per_atom": 9.1, "centre_eV": -3.49, "lower_mark_eV": -5.2, "upper_mark_eV": -1.4}, "Cu 3d": {"electrons_per_atom": 9.7, "centre_eV": -2.83, "lower_mark_eV": -4.3, "upper_mark_eV": -1.7}}, "states_at_the_fermi_level_per_eV_per_atom": 0.43, "mean_states_per_eV_per_atom_in_ranges_from_the_fermi_level": {"−1.5 to 0 eV": 0.55, "−0.3 to 0 eV": 0.43, "0 to 0.3 eV": 0.39, "0 to 1.5 eV": 0.33}, "shares_at_the_fermi_level_percent": {"Sc 3d": 30, "Pt 5d": 18, "Cu 3d": 11, "the rest": 41}, "states_at_the_fermi_level_per_eV_per_atom_of_its_element": {"Sc 3d": 0.59, "Pt 5d": 0.23, "Cu 3d": 0.1}}, "ground_state": {"method": "r²SCAN", "program": "our DFT code", "energy_above_hull_meV_per_atom": 95, "magnetic_order": "none"}, "notes_on_the_results": {"notes": ["Within 1.5 eV of the Fermi level the density of states, per eV and atom and averaged over about 0.1 eV, is highest (1.12) at the lower end of that range. Within 1.5 eV of the Fermi level it is lowest (0.26) at +1.30 eV.", "The rest of the states lies in shells that aren't named, such as most elements' outer s, or in no orbital, as between the atoms. At the Fermi level it is so large that the named shells are a poor description. Most metals' empty p shells aren't projected on, so their neighbours' counts and shares take in part of that weight."]}, "run_times": {"this_property": ["Our DFT code, r²SCAN single point with density of states (9 atoms, 11×11×11 k-mesh, 19×19×19 k-mesh for the density of states): 71 s on 16 vCPUs (AMD EPYC)."]}}